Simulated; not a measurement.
{"formula": "Na2PdO3", "space_group": "C2/m", "property": "lattice thermal conductivity", "of": {"temperature_K": 300}, "method": {"name": "the phonons' Boltzmann equation with three-phonon, four-phonon and isotope scattering, and wave-like tunnelling between branches, on forces from r²SCAN", "program": "The DFT code, phono3py 4.13 and FourPhonon 1.3, with our own scripts for the force constants", "known_error": "In our test of r²SCAN near 300 K on 44 crystals that are bonded in three dimensions, it lay typically 13% above single crystals' measured values and 50% above polycrystals', and one in ten was off by a factor of 2."}, "notes": ["The conductivity is a mean over directions, for the perfect lattice as it is at 0 K, whether or not that survives to this temperature.", "The force constants were fitted to the forces in 118 randomly displaced supercells, with Born charges found by perturbation theory with r²SCAN.", "The strongest bonds set the cubic forces' share, which says little of a loosely held atom.", "The carriers' medians are weighted by the heat that each mode carries, and that of the free path needn't be the product of the other two. These medians follow whichever modes still carry the heat, so more scattering can raise them.", "The carriers' speed along a direction is only its part that way, and the figures that name no direction are of the mean.", "Branches are counted from the lowest at each wavevector.", "The phonons' mesh has 810 wavevectors, and a listed mode's share of the heat is that of all its equivalent wavevectors together. The modes nearest Γ also stand for the longer waves that the mesh misses, so their shares, and those of the lowest frequencies, depend on the mesh.", "Tunnelling between branches is in the conductivity, and is left out of the shares of the heat and of the medians.", "The crystal is taken as perfectly ordered, and any mixing of its elements on one kind of site, as in a solid solution, would usually lower the conductivity, and greatly if their masses differ widely.", "An element's sites are numbered in the order in which the structure lists them.", "Wavevectors q are in the reciprocal axes of the conventional cell.", "The remaining notes are on the crystal's structure and ground state.", "In our tests on compounds of Rh, Ir, Pd, Pt or Au with oxygen or a halogen, the gap in r²SCAN was typically 30 to 50% narrower than HSE06's, which may itself be too wide."], "structure": {"cell": {"a": 5.374, "b": 9.307, "c": 5.589, "beta": 108.99}, "sites": [["Na", "2a", 0, 0, 0], ["Na", "2d", 0, 0.5, 0.5], ["Na", "4g", 0, 0.3411, 0], ["Pd", "4h", 0, 0.167, 0.5], ["O", "4i", 0.2089, 0, 0.7098], ["O", "8j", 0.2478, 0.1817, 0.2905]], "relaxed_in": "r²SCAN", "starting_structure": "a calculated one from the Open Quantum Materials Database"}, "values": {"conductivity_W_per_m_K": 11, "conductivity_by_axis_W_per_m_K": {"a": 15, "b": 12, "c": 7.5}, "principal_conductivities_W_per_m_K": [6.7, 12, 15], "isotopically_pure_conductivity_W_per_m_K": 11, "conductivity_in_100_nm_grains_W_per_m_K": 8.0, "conductivity_by_axis_within_one_100_nm_grain_W_per_m_K": {"a": 10, "b": 9.3, "c": 5.1}, "frequency_below_which_heat_is_carried_in_100_nm_grains_cm-1": {"50%": 110, "90%": 242}, "percent_of_heat_by_the_lowest_three_branches_in_100_nm_grains": 71, "lattice_thermal_diffusivity_mm2_per_s": 3.8, "isochoric_heat_capacity_MJ_per_m3_K": 2.97, "heat_carriers": {"median_free_path_nm": 34, "median_speed_km_per_s": 3.4, "median_lifetime_ps": 9.4, "percent_of_heat_capacity_that_carries_half_the_heat": 2.0}, "heat_carriers_along_the_best_direction": {"median_speed_km_per_s": 2.7, "median_lifetime_ps": 9.1, "percent_of_heat_capacity_that_carries_half_the_heat": 1.3}, "heat_carriers_along_the_worst_direction": {"median_speed_km_per_s": 2.2, "median_lifetime_ps": 12, "percent_of_heat_capacity_that_carries_half_the_heat": 0.68}, "frequency_below_which_heat_is_carried_cm-1": {"50%": 100, "90%": 222}, "percent_of_heat_by_frequency_cm-1": {"0 to 50": 16, "50 to 100": 34, "100 to 150": 29, "150 to 200": 7, "200 to 250": 8, "250 to 300": 2, "over 300": 4}, "percent_of_heat_by_branch": {"1": 31, "2": 24, "3": 23, "4": 2, "5": 1, "6": 1, "7 to 36": 17}, "modes_that_carry_the_most_heat": [{"branch": 3, "at": "q = (1/9, 0, 0)", "equivalent_wavevectors": 2, "frequency_cm-1": 45, "speed_km_per_s": 6.2, "lifetime_ps": 57, "percent_of_heat": 2.8}, {"branch": 3, "at": "q = (0, 0, 1/9)", "equivalent_wavevectors": 2, "frequency_cm-1": 39, "speed_km_per_s": 5.5, "lifetime_ps": 45, "percent_of_heat": 1.7}, {"branch": 1, "at": "q = (1/9, 0, −1/9)", "equivalent_wavevectors": 2, "frequency_cm-1": 27, "speed_km_per_s": 3.4, "lifetime_ps": 110, "percent_of_heat": 1.6}, {"branch": 3, "at": "q = (1/9, 1/5, −1/9)", "equivalent_wavevectors": 4, "frequency_cm-1": 66, "speed_km_per_s": 6.1, "lifetime_ps": 18, "percent_of_heat": 1.5}, {"branch": 1, "at": "q = (1/9, 0, 1/9)", "equivalent_wavevectors": 2, "frequency_cm-1": 40, "speed_km_per_s": 3.5, "lifetime_ps": 120, "percent_of_heat": 1.4}, {"branch": 3, "at": "q = (0, 1/5, 0)", "equivalent_wavevectors": 2, "frequency_cm-1": 47, "speed_km_per_s": 6.5, "lifetime_ps": 21, "percent_of_heat": 1.2}, {"branch": 2, "at": "q = (1/9, 0, −1/9)", "equivalent_wavevectors": 2, "frequency_cm-1": 28, "speed_km_per_s": 3.4, "lifetime_ps": 82, "percent_of_heat": 1.2}, {"branch": 1, "at": "q = (0, 1/5, 1/9)", "equivalent_wavevectors": 4, "frequency_cm-1": 35, "speed_km_per_s": 3.8, "lifetime_ps": 35, "percent_of_heat": 1.1}], "heat_capacity_weighted_anharmonic_linewidth_percent_of_frequency": 1.0, "cubic_forces_at_classical_thermal_displacements_percent_of_harmonic": 16, "four_phonon_percent_of_heat_carrying_phonons_scattering": 15, "tunnelling_percent_of_conductivity": 3}, "ground_state": {"method": "r²SCAN", "program": "dft", "energy_above_hull_meV_per_atom": 0, "magnetic_order": "none"}, "notes_on_the_results": {"notes": ["The direction of the lowest principal value lies along the normal to a and b.", "The conductivity would be 25% higher without four-phonon scattering, and unchanged in the relaxation-time approximation.", "Our own correction for the longest sound waves, which phono3py's mesh samples poorly, gives 8% of the conductivity.", "The grains' walls are taken to scatter every phonon. The conductivity in grains includes 0.34 W/(m K) of tunnelling, which was calculated again with the walls' scattering added to the modes' widths. The values by axis within one grain include tunnelling.", "By the fitted force constants, the lowest optical mode at Γ is 142 cm⁻¹, with 86% of its kinetic energy on Na (57% on Na3 and 28% on Na1) and 11% on Pd; and the lowest mode of the waves that double the cell, at q = (0, 0, 1/2), is 77 cm⁻¹, moving the atoms mostly along b, with 68% of its kinetic energy on Pd and 25% on O (17% on O2). A mode can be low because its atoms are heavy, so these shares needn't show which atom is held most loosely.", "A separate calculation of its harmonic spectrum, by frozen waves, found no imaginary mode at its own wavevectors."]}, "run_times": {"this_property": ["Drawing of randomly displaced supercells: 2 s on 4 vCPUs (AMD EPYC).", "r²SCAN single point, 86 runs: from 8 s (48 atoms, 12 k-points) to 25 s (60 atoms, 24 k-points) on 16 vCPUs, summing to 19 min.", "r²SCAN single point, 36 runs: from 17 s (36 atoms, 12 k-points) to 27 s (36 atoms, 18 k-points) on 4 vCPUs (AMD EPYC), summing to 13 min.", "r²SCAN DFPT permittivity and Born charges with their ground state (12 atoms, 5×5×5 k-mesh, further k-points of its own for the field's response): 20 s on 16 vCPUs (AMD EPYC).", "phono3py and FourPhonon, phonon Boltzmann transport with three-phonon scattering and randomly sampled four-phonon processes, after a fit of force constants to given forces (12 atoms, 810 three-phonon q-points): 7.3 min on 16 vCPUs (Intel Xeon).", "Together these used 8.1 vCPU-hours."]}}